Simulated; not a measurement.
{"formula": "Sn3Te4", "space_group": "R-3m", "property": "surface energy and work function", "of": {"face": "(1 0 -1 1)", "termination": "Te, with Sn at 0.50 Å and Te at 0.91 Å beneath it as cut"}, "method": {"name": "r²SCAN+rVV10 on a slab", "program": "dft", "known_error": "In our r²SCAN tests, work functions were 0.2 eV too low on average and up to 0.7 (37 faces of 16 crystals), and five elements' mean surface energies within 21% of measurement; compounds' are untested."}, "notes": ["The surface stress is rough: in our test on one face of a metal, it went from 0.8 to 1.9 N/m with the mesh and the thickness.", "Layers, chains or molecules can stay where the learned potential left them, with forces under the limit, so the outer atoms' moves are unsure.", "The cut breaks 13.2 Sn–Te (2.96 to 3.21 Å) bonds per nm², for the two new faces together.", "The slab is bare and stoichiometric. A learned potential (PET-OMat) chose its cut and starting positions, from which r²SCAN+rVV10 relaxed it, with its middle held. A reconstruction may have been missed, and no other thickness was tried.", "The values leave out spin–orbit coupling."], "caution": "Some of these results are doubtful; see the notes after them.", "values": {"surface_energy_J_per_m2": 0.45, "work_function_eV": 4.87, "tensile_surface_stress_averaged_over_directions_N_per_m": 0.6, "outer_atoms_move_out_from_slab_middle_A": {"Te": -0.04}}, "structure": {"cell": {"a": 4.266, "c": 42.544}, "sites": [["Sn", "3a", 0, 0, 0], ["Sn", "6c", 0, 0, 0.2417], ["Te", "6c", 0, 0, 0.1301], ["Te", "6c", 0, 0, 0.3764]], "relaxed_in": "r²SCAN+rVV10", "starting_structure": "a calculated one from the Alexandria database", "slab": {"atoms": 28, "thickness_A": 14.7, "surface_cell": {"a": 4.27, "b": 14.39, "gamma": 98.5}}}, "ground_state": {"method": "r²SCAN+rVV10", "program": "dft", "energy_above_hull_meV_per_atom": 0, "magnetic_order": "none"}, "notes_on_the_results": {"notes": ["Another cut of this face, which the learned potential puts about as low or lower, wasn't calculated to the end or failed a check."]}, "run_times": {"this_property": ["The learned potential PET-OMat, first guess at the structure, which DFT may not use (7 atoms): 13 s on 4 vCPUs (AMD EPYC).", "The learned potential PET-OMat, screening and relaxations of candidate slabs, 3 runs (at most 112 atoms): from 70 s (1 face) to 3.1 min (14 faces) on 16 vCPUs (AMD EPYC), summing to 5.9 min.", "r²SCAN+rVV10 relaxation in a fixed cell (7 atoms, 81 k-points, cell with vacuum, 5 steps): 22 s on 4 vCPUs (Intel Xeon Platinum 8375C).", "r²SCAN+rVV10 single point, 2 runs (7 atoms): 15 s (169 k-points, cell with vacuum) and 47 s (845 k-points) on 4 vCPUs (AMD EPYC).", "r²SCAN+rVV10 relaxation in a fixed cell, 4 runs (28 atoms, 27 k-points, cell with vacuum): from 55 s (6 steps) to 2.3 min (12 steps) on 16 vCPUs (AMD EPYC), summing to 6.4 min.", "r²SCAN+rVV10 single point, 6 runs: from 21 s (7 atoms, 936 k-points) to 68 s (28 atoms, 52 k-points, cell with vacuum) on 16 vCPUs (AMD EPYC), summing to 4.3 min.", "Together these used 4.5 vCPU-hours.", "These runs were for 5 cuts of its faces together."]}}